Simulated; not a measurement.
{"what": "Modifying a surface, as before an etch: added HF, on a rearranged form of amorphous SiO₂ with F", "coverage": "2 HF molecules in the cell, which is 1.4 per nm²", "series": "The coverage changes, through 1, 2, 4, 6 and 8 in the cell.", "method": "Plane-wave PAW DFT in our DFT code, with a smooth cutoff centred on 570 eV, a Γ-centred 2×2 mesh, a dipole correction, and Gaussian smearing of 0.02 eV, extrapolated to zero. Slabs and gases were relaxed in r²SCAN+rVV10. RPBE, rev-vdW-DF2 and HSE06 are single points on the r²SCAN+rVV10 structures and lattice, and of those only rev-vdW-DF2 has dispersion. The cell keeps the untreated lattice, so a modified layer can be strained. Energies have no zero-point, thermal or spin–orbit terms, and none is a barrier. Each slab's energy had a search for lower electronic states, spin-polarised ones included (a lighter one in HSE06). Each gas is the lowest of a few shapes, in each functional's own lowest spin, which needn't be the measured ground state.", "starting_surface": "F₆H₆O₅₄Si₂₉, over 145.1 Å². The slab was cut from a glass that the learned potential PET-MAD-S 1.6 quenched from the melt, and that r²SCAN+rVV10 relaxed to zero stress. Its lower part is held, and the cut bonds there are capped with H or OH. That potential chose which silanols to condense, and annealed the top, and r²SCAN+rVV10 then chose among several forms. F took the place of every silanol's OH, and one Si bears two. This is one patch of 1.5 nm² of one glass, whose sites differ from each other and from other patches'. It has strained small rings, and hollows about 5 Å deep. Its highest filled level lies at its back. All that, and any count in its name, describes the surface as it was first made. A further search with nothing added, on learned potentials and then in DFT, found a rearranged form, which is the start here. Its energy against the first, in eV a cell, is -1.61 in r²SCAN+rVV10, -1.81 in RPBE and -1.60 in rev-vdW-DF2. Back bonds broken: 3 Si–O. New ones: 3 Si–O. Atoms other than H, N, O, S and halogens that lie over 1.2 Å from the first places that they best match: 5 Si (up to 2.1 Å). Its top, from which heights count, lies 0.7 Å above the first form's. A real surface needn't have this form.", "search": "Basin hopping with short anneals, on the learned potentials PET-MAD-XS and PET-MAD-S (1.6), which have no spin, tried 3,425 structures, with the added atoms on the surface, in its bonds and beneath it. From the lowest, 400 more were tried on another learned potential. The lowest from a search that began on the surface as it was first made was a start and a candidate too. The surface's own atoms could move, but none was added or lost. A structure didn't count if a molecule had come off (but for a hydride that hydrogen bonds hold), if two like added atoms had bonded, if one lay among the held atoms, or if it stood over 6 Å above the starting top. DFT calculated 22 of them and relaxed 19, with PET-MAD-S choosing the optimiser's steps. The lowest in this cell needn't be the real surface's form, nor one that it can reach.", "known_errors": "This surface's values haven't been checked against measurements. On elemental metals, r²SCAN+rVV10 overbound 14 measured adatoms by a mean 12% of their bonds (0.41 eV), and RPBE erred by 5%. Against nine measured enthalpies of reactions among main-group gases, the bare electronic energies were off by a mean 2% (0.16 eV) in r²SCAN+rVV10, 8% in RPBE, 5% in rev-vdW-DF2 and 2% in HSE06. Against four of tungsten's fluorides, which also lack spin–orbit coupling, r²SCAN+rVV10 overbound by a mean 7% (0.9 eV). Removal energies haven't been checked against measurements, and aren't etch rates. They can jump by several eV between coverages, with how well the hole heals. Of about 1,600 whose remaining atoms another calculation also reached, a fifth were over 10% lower with the rest in its lowest known form. RPBE's removal energies can be far below the others'. In one test each on Si, TiN and HfO₂, relaxing the slabs in RPBE at its own volume raised them by 1, 5 and 19% (up to 0.65 eV), which closed under a fifth of that difference. A second search, twice as hard and from another seed, ended over 0.05 eV a cell above or below the first in 3 of 78 plain overlayers, and in 33 of 76 rebuilt layers. Those 33 differed by a median 3% of the mean reaction energy (0.04 eV), and four by over 10%. On the same structures and one k-point, VASP differed from our DFT code by a mean 0.7% in both 173 reaction energies (0.01 eV) and 100 removal energies (0.03 eV). Lower structures can still have been missed. A rebuilt layer's shift of levels depends on the structure that its search ended in, which all the methods share. In 76 such layers a second search moved it by a mean 22% (0.24 eV) in r²SCAN+rVV10, and by up to 2 eV, with a change of sign. It moved 78 plain overlayers' shifts by a mean 4%, and seven of those by 0.05 to 0.5 eV.", "lowest_structure_in_r²SCAN+rVV10": "Back bonds broken in the cell: 2. Added atoms that lie beneath a neighbour, other than H on N, O or a halogen: 0. Atoms other than H, N, O, S and halogens that lie over 1.2 Å from the starting places that they best match: 2 Si (up to 1.5 Å). Still whole: 0 of the 2 HF.", "reaction_energies_eV (negative is downhill)": [{"reaction": "HF(g) → HF(surface, split or whole)", "mean_from_the_starting_surface": {"r²SCAN+rVV10": -0.93, "RPBE": -0.73, "rev-vdW-DF2": -0.84, "HSE06": -0.78}, "methods_on_its_sign": "they agree", "mean_from_1_to_2_in_the_cell": {"r²SCAN+rVV10": -0.8, "RPBE": -0.56, "rev-vdW-DF2": -0.72, "HSE06": -0.61}}], "taking_off_an_atom": {"about": "The energy to take one atom of the surface into the gas, alone or with ligands from within 5 Å. PET-MAD-S ranked up to 12 unlike atoms that have enough within that reach, mostly with only their own and the nearest others, and DFT relaxed what the easiest of those left behind. That had no further search, so each value is an upper bound on its reaction's energy in this cell. A lone atom was taken from a modified site. Bonds and moves are net changes, since a like atom can drop into the hole. Only these products were tried.", "from_this_surface": [{"leaves_as": "SiF₄(g)", "its_unpaired_electrons_in_r²SCAN+rVV10": 0, "energy_eV": {"r²SCAN+rVV10": 2.16, "RPBE": 1.65, "rev-vdW-DF2": 1.99, "HSE06": 1.85}, "methods_on_the_sign": "they agree", "bonds_cut": {"Si–F": 2, "Si–O": 2}, "net_bonds_gained_by_the_rest": {"Si–O": 2}, "its_ligands": "It had 2 of its 4 ligands, and took 2 from other atoms.", "atoms_tried": 5, "largest_move_of_the_rest_Å": 2.23}, {"leaves_as": "H₂O(g)", "its_unpaired_electrons_in_r²SCAN+rVV10": 0, "energy_eV": {"r²SCAN+rVV10": 5.62, "RPBE": 5.71, "rev-vdW-DF2": 5.43, "HSE06": 5.88}, "methods_on_the_sign": "they agree", "bonds_cut": {"Si–O": 1, "O–H": 1}, "net_bonds_gained_by_the_rest": {"Si–O": 1}, "its_ligands": "It had 1 of its 2 ligands, and took 1 from other atoms.", "atoms_tried": 1, "largest_move_of_the_rest_Å": 2.73, "with_the_rest_in_its_lowest_known_form": {"about": "Another calculation reached a lower structure of the remaining atoms, as the surface with O replaced by 2 F (1 in the cell). Getting there from this one may take several hops, which weren't calculated.", "energy_eV": {"r²SCAN+rVV10": 0.49, "RPBE": 0.21, "rev-vdW-DF2": 0.44, "HSE06": 0.32}}}]}, "the_modified_layer": {"about": "All in r²SCAN+rVV10, as means over each group. For the surface's own atoms, two numbers are the values before and after the modification. Bonds are judged by distance. A back bond joins two of the starting surface's atoms, other than H and terminal groups, and counts as broken once it's 25% longer or another atom has gone into it. ICOHP (more negative for a stronger covalent bond, and not a bond energy) and the bond order ICOBI come from our DFT code's own, still provisional projection, and compare only between bonds of the same elements. Bader's charges are left out where their basins are in doubt. Löwdin's depend on the projection, and show only trends.", "added_atoms": [{"atoms": "2 F, bonded to 1 Si", "height_over_those_Å": 0.82, "Bader_charge_e": -0.86, "Löwdin_charge_e": -0.47, "F–Si": {"length_Å": 1.574, "ICOHP_eV": -9.11, "ICOBI": 0.68}}, {"atoms": "2 H, bonded to 1 O", "height_over_those_Å": -0.24, "Bader_charge_e": 0.63, "Löwdin_charge_e": 0.44, "H–O": {"length_Å": 0.962, "ICOHP_eV": -9.28, "ICOBI": 0.79}}], "lowest_and_highest_added_atom_over_the_starting_top_Å": [-4.44, -0.73], "mean_distance_to_the_nearest_like_added_atom_Å": {"H": 6.67, "F": 5.03}, "the_surface's_atoms": [{"atoms": "2 O, bonded to 1 H of the added atoms", "rise_Å": 0.6, "Bader_charge_e": [-1.68, -1.45], "change_of_Löwdin_charge_e": 0.07, "back_bonds_an_atom": {"before": 2.0, "kept": 1.0, "broken": 1.0}, "kept_back_bonds": {"to": "Si", "length_Å": [1.627, 1.612], "ICOHP_eV": [-8.94, -9.32], "ICOBI": [0.76, 0.821]}}, {"atoms": "2 Si, bonded to 1 F of the added atoms", "rise_Å": 0.43, "Bader_charge_e": [3.37, 3.38], "change_of_Löwdin_charge_e": 0.07, "back_bonds_an_atom": {"before": 3.0, "kept": 2.0, "broken": 1.0}, "kept_back_bonds": {"to": "O", "length_Å": [1.616, 1.603], "ICOHP_eV": [-9.04, -9.2], "ICOBI": [0.758, 0.772]}}], "broken_back_bonds_in_the_cell": 2}, "levels_eV": {"about": "The edges are the highest filled and lowest empty levels on the mesh, from the vacuum over the top face. The whole slab's are often states of its untreated back, so the upper half's take only levels with a third or more of their weight above about the starting slab's middle, and can jump by 1 eV or more as a level crosses that share. They are a thin slab's, which may be surface states, and aren't the bulk's ionisation energy or electron affinity.", "edges": {"r²SCAN+rVV10": {"before": {"whole_slab": [-9.01, -2.43], "upper_half": [-9.15, -2.43]}, "after": {"whole_slab": [-8.94, -2.39], "upper_half": [-9.05, -2.39]}}, "HSE06": {"before": {"whole_slab": [-9.98, -2.27], "upper_half": [-10.05, -1.92]}, "after": {"whole_slab": [-9.92, -2.22], "upper_half": [-10.0, -2.22]}}}, "rise_of_the_vacuum_level_over_the_held_atoms'_potential": {"r²SCAN+rVV10": -0.06, "RPBE": -0.06, "rev-vdW-DF2": -0.06, "HSE06": -0.06}}, "other_structures": {"others_that_r²SCAN+rVV10_relaxed_to_within_0.01_to_0.2_eV_a_cell": 5, "some_with_other_sites_or_bonds (which needn't be the next lowest)": [{"r²SCAN+rVV10_energy_above_this_one_eV_a_cell": 0.23, "added_atoms": "1 F bonded to 1 H; 1 F bonded to 1 Si; 1 H bonded to 1 F; 1 H bonded to 1 O. Broken bonds of the surface's own: 1."}, {"r²SCAN+rVV10_energy_above_this_one_eV_a_cell": 0.88, "added_atoms": "2 F bonded to 1 H; 2 H bonded to 1 F. Broken bonds of the surface's own: 0."}]}, "structure": {"about": "Relaxed in r²SCAN+rVV10, in Cartesian Å, and without its 26 deepest atoms.", "cell": [[12.048, 0.0, 0.0], [-0.184, 12.041, 0.0], [0.0, 0.0, 30.0]], "added": ["H 6.53 4.04 11.98", "F 7.93 5.82 11.57", "F 8.86 0.90 11.07", "H 11.28 6.89 8.27"], "others": ["F 2.43 6.64 12.74", "F 10.50 9.49 12.10", "O 6.09 3.20 11.87", "O 0.29 7.72 11.79", "F 11.31 1.14 11.68", "Si 1.82 7.32 11.46", "F 5.25 8.35 11.33", "O 2.69 8.64 11.11", "Si 11.07 8.42 11.10", "O 9.87 7.37 10.83", "O 4.35 10.71 10.75", "F 10.00 4.74 10.67", "Si 4.12 9.13 10.56", "Si 9.09 6.01 10.51", "Si 10.31 0.87 10.50", "O 5.44 1.12 10.42", "Si 5.63 2.72 10.41", "O 1.86 6.25 10.26", "F 4.25 3.37 9.99", "O 10.41 11.48 9.85", "O 11.57 9.16 9.75", "Si 4.58 11.90 9.68", "O 10.51 2.02 9.40", "O 6.70 3.15 9.27", "O 3.33 0.30 9.09", "O 8.40 6.01 9.05", "O 4.24 8.82 8.98", "Si 11.39 10.56 8.95", "O 11.64 6.22 8.85", "Si 1.20 5.98 8.81", "O 0.74 11.31 8.71", "O 5.55 11.36 8.47", "O 6.63 7.90 8.46", "O 1.57 4.46 8.40", "O 7.72 0.93 8.23", "Si 2.04 0.30 8.14", "O 8.08 10.41 8.11", "O 1.43 1.80 8.08", "Si 7.41 2.50 7.99", "Si 7.93 7.07 7.94", "Si 10.26 2.44 7.87", "Si 5.20 8.24 7.83", "O 1.82 7.04 7.75", "O 8.84 3.22 7.74", "Si 6.98 11.54 7.73", "O 9.19 8.06 7.71", "O 10.67 10.21 7.53", "Si 1.04 3.24 7.48", "O 11.47 3.38 7.37", "O 4.45 6.89 7.28", "Si 9.20 9.61 7.24", "O 10.24 1.11 6.92", "O 6.46 2.59 6.70", "O 2.31 11.82 6.69", "Si 2.97 7.03 6.63", "O 5.33 9.28 6.56", "O 7.48 6.43 6.55", "O 6.86 11.43 6.10", "O 1.67 3.39 5.98", "O 4.28 3.76 5.96", "O 2.97 8.44 5.83", "O 8.81 9.66 5.65", "O 4.44 1.18 5.64", "Si 5.28 2.54 5.62", "O 2.68 5.83 5.61", "Si 3.33 0.06 5.35", "Si 2.88 4.26 5.33", "Si 4.28 9.27 5.31", "Si 10.20 1.18 5.30"]}, "beyond_DFT": {"method": "The RPA is exact exchange and the random-phase approximation's correlation on PBEsol's orbitals, in our DFT code, as single points without spin on the r²SCAN+rVV10 structures, and rSE adds renormalised single excitations. The slabs have one shifted k-point, or 2×2 where that needed a large correction, and 10 Å or more of vacuum, and the response a cutoff of 200 eV, with our DFT code's own corrections for the mesh and that cutoff. A 2×2 mesh moved three such energies by at most 2%, and six with large corrections by 1 to 22% (about 0.02 eV at most). 400 eV moved three on Si(100) by about 1%. These values haven't been checked against measurements.", "k_mesh": "1×1", "reaction": "HF(g) → HF(surface, split or whole)", "mean_from_the_starting_surface_eV": {"RPA": -0.82, "RPA+rSE": -0.88}}, "run_times": ["r²SCAN+rVV10 relaxation of the starting surface in our DFT code, with other functionals' single points, 2 runs (95 atoms): 427 to 536 s each on 16 vCPUs (AMD EPYC).", "r²SCAN+rVV10 relaxations of a gas in our DFT code, with other functionals' single points, 3 runs (2 to 5 atoms): 69 to 1,851 s each on 8 vCPUs (AMD EPYC).", "relaxations with the treatment undone, on the learned potential PET-MAD-S (1.6): 31 s on 16 vCPUs (AMD EPYC).", "HSE06 single points in our DFT code, from r²SCAN+rVV10's states, 2 runs (95 to 99 atoms): 1,355 to 1,573 s each on 32 vCPUs (AMD EPYC 9755, Intel Xeon).", "basin hopping on the learned potentials PET-MAD-XS and PET-MAD-S (1.6), 3 runs (99 atoms): 985 to 1,327 s each on 16 vCPUs (Intel Xeon).", "random changes to structures, with no calculation, 2 runs: 6 to 7 s each on 4 vCPUs (AMD EPYC).", "relaxations with a learned potential, and not DFT, 2 runs (99 atoms): 20 to 38 s each on one shared H100.", "r²SCAN+rVV10 relaxations of a coverage's candidates in our DFT code, with other functionals' single points (99 atoms): 4,508 s on 16 vCPUs (Intel Xeon).", "r²SCAN+rVV10 relaxations of the surfaces that products leave behind, in our DFT code, with other functionals' single points (94 atoms): 4,439 s on 16 vCPUs (Intel Xeon).", "the RPA on PBEsol's orbitals, in our DFT code, 2 runs (95 to 99 atoms): 69 to 71 s each on one H100.", "the RPA on PBEsol's orbitals, in our DFT code (2 atoms): 10 s on one H200."]}